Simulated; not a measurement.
{"formula": "Hf4InC2S", "space_group": "P-6m2", "property": "relaxed structure and formation energy", "method": {"name": "r²SCAN", "program": "dft", "known_error": "On alloys and other crystals with few anions or none in our tests, it missed measured formation enthalpies by 0.05 eV per atom and volumes by 1.5% on average. Its competing phases and elements may have used one too. Put on one zero, their energies agreed within 0.13 meV per atom in nine of ten, but about one magnetic run in fifty ended in another state."}, "notes": ["A learned potential took the relaxation's first steps, and DFT finished it. No distortion of lower symmetry was looked for, except any that an order of spins or orbitals brings, so the crystal may be unstable against one.", "The values with spin–orbit coupling rest on a further run, with no atom moved. All the others leave it out.", "The hull is built from a list of measured and predicted phases of these elements, in the same method. Most of those were relaxed by a learned potential and then loosely by DFT, which in a few left the potential's cell as it was.", "In our tests the cohesive energies of 22 transition metals missed by 0.4 eV per atom on average, and a compound carries its elements' errors in proportion.", "The states at the Fermi level are averaged over about 0.1 eV.", "A label such as Hf1 counts that element's sites, in the structure's order.", "Our list of phases has no other structure of this formula, so none was compared."], "values": {"formation_energy_eV_per_atom": -1.158, "energy_above_hull_meV_per_atom": 0, "cohesive_energy_eV_per_atom": 6.91, "band_gap_eV": 0.0, "states_at_fermi_level_per_eV_per_atom": 0.18, "unenhanced_sommerfeld_coefficient_mJ_per_K2_per_mol_of_atoms": 0.41, "density_g_per_cm3": 11.32, "volume_Å3_per_atom": 16.23, "magnetic_order": "none", "formation_energy_with_spin_orbit_eV_per_atom": -1.159, "band_gap_with_spin_orbit_eV": 0.0, "states_at_fermi_level_with_spin_orbit_per_eV_per_atom": 0.18, "dimensions_of_bonding": 3, "is_polar": false, "nearest_neighbours_Å": {"Hf–C": 2.28, "Hf–S": 2.65, "Hf–In": 3.13}, "neighbours": {"Hf1": "3 C at 2.28 Å, 3 S at 2.65 Å and 10 Hf (3 at 3.09, 6 at 3.35 and 1 at 3.63 Å) [HfC₃S₃ octahedron, angles 78 to 94°]", "Hf2": "3 C at 2.28 Å, 9 Hf (3 at 3.09 and 6 at 3.35 Å) and 3 In at 3.13 Å", "In": "6 Hf at 3.13 Å and 6 In at 3.35 Å [anticuboctahedron]", "C": "6 Hf at 2.28 Å", "S": "6 Hf at 2.65 Å"}, "lowest_mixture_of_other_formulas": [{"formula": "Hf2InC", "space_group": "P6_3/mmc", "share_of_atoms": 0.5, "formation_energy_eV_per_atom": -0.819, "structure_is_from": "the Materials Project"}, {"formula": "Hf2CS", "space_group": "P6_3/mmc", "share_of_atoms": 0.5, "formation_energy_eV_per_atom": -1.489, "structure_is_from": "the Materials Project"}], "energy_above_that_mixture_meV_per_atom": -4}, "structure": {"cell": {"a": 3.346, "c": 13.388}, "sites": [["Hf", "2g", 0, 0, 0.3643], ["Hf", "2h", "1/3", "2/3", 0.1838], ["In", "1a", 0, 0, 0], ["C", "2i", "2/3", "1/3", 0.274], ["S", "1d", "1/3", "2/3", 0.5]], "relaxed_in": "r²SCAN", "before_relaxation": {"source": "a calculated one from the Open Quantum Materials Database", "space_group": "P-6m2", "cell": {"a": 3.351, "c": 13.445}, "sites": [["Hf", "2g", 0, 0, 0.3648], ["Hf", "2h", "1/3", "2/3", 0.1843], ["In", "1a", 0, 0, 0], ["C", "2i", "2/3", "1/3", 0.2736], ["S", "1d", "1/3", "2/3", 0.5]]}}, "notes_on_the_results": {"notes": ["Through its 3 C and 3 S, Hf1 shares a face with 1 Hf, edges with 9 Hf, and corners with 9 Hf (Hf–C/S–Hf 137 to 180°). Through its 3 C, Hf2 shares edges with 3 Hf, and corners with 9 Hf (Hf–C–Hf 94 to 180°). That count leaves out In.", "The formation energy is relative to hcp Hf, tetragonal In, graphite and orthorhombic S₈.", "No lower state came from starting with parallel spins."]}, "run_times": {"relaxation_and_ground_state": ["The learned potential PET-MAD, first guess at the structure, which DFT may not use (8 atoms): 9 s on 4 vCPUs (Intel Xeon).", "r²SCAN single point, 5 runs (8 atoms): from 13 s (363 k-points, light settings) to 26 s (900 k-points) on 4 vCPUs (AMD EPYC), summing to 92 s.", "r²SCAN relaxation (8 atoms, 363 k-points, 5 steps): 25 s on 4 vCPUs (AMD EPYC).", "r²SCAN single point with band energies (8 atoms, 432 k-points, bands at 150 k-points): 33 s on 4 vCPUs (AMD EPYC).", "r²SCAN single point with density of states (8 atoms, 243 k-points, 1,944-point k-mesh for the density of states): 30 s on 4 vCPUs (AMD EPYC).", "r²SCAN+SOC single point with density of states (8 atoms, 243 k-points, 1,944-point k-mesh for the density of states): 36 s on 16 vCPUs (AMD EPYC).", "Together these used 22 vCPU-minutes."]}}